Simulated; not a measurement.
{"formula": "Nb2PtZn", "space_group": "Pmmm", "property": "plasma frequency and Fermi velocity", "method": {"name": "r²SCAN", "program": "The DFT code and BoltzTraP2 26.3.1", "known_error": "In our tests on 28 metals, its plasma frequencies missed the measured ones by 13% in the median and were mostly too high, most of all in the magnets Fe and FeSn, at 1.7 and 2.6 times the measured."}, "notes": ["BoltzTraP2 interpolated the bands from 520 irreducible k-points. The sums over the Fermi surface are at 300 K, without spin–orbit coupling. The plasma frequency is Drude's, unscreened. All electrons are taken to have one mean free path λ, which isn't calculated. Correlations that make electrons heavier are left out."], "structure": {"cell": {"a": 2.796, "b": 4.099, "c": 5.594}, "sites": [["Nb", "2q", 0, 0, 0.2521], ["Pt", "1f", 0.5, 0.5, 0], ["Zn", "1h", 0.5, 0.5, 0.5]], "relaxed_in": "r²SCAN", "starting_structure": "a calculated one from the Alexandria database"}, "values": {"plasma_frequency_eV": 5.84, "rms_fermi_velocity_1e5_m_per_s": 5.96, "resistivity_times_mean_free_path_1e-16_ohm_m2": 9.43, "lowest_plasma_frequency_eV": 5.25, "highest_plasma_frequency_eV": 6.37, "resistivity_times_mean_free_path_along_best_axis_1e-16_ohm_m2": 7.85, "resistivity_times_mean_free_path_along_worst_axis_1e-16_ohm_m2": 13.1}, "ground_state": {"method": "r²SCAN", "program": "dft", "energy_above_hull_meV_per_atom": 77, "magnetic_order": "none"}, "notes_on_the_results": {"notes": ["The plasma frequency is 6.37 eV along c, 5.85 along a and 5.25 along b, with a root mean square of 5.84. On their own k-mesh, these sums have 0.59 states per eV and atom at the Fermi level.", "The resistivity times λ is 7.85 × 10⁻¹⁶ Ω m² along c, 8.75 along a and 13.1 along b, with a harmonic mean of 9.43."]}, "run_times": {"this_property": ["r²SCAN single point with band energies, 3 runs (4 atoms, 672 k-points): from 9 s (bands at 210 k-points) to 13 s (bands at 320 k-points) on 4 vCPUs (AMD EPYC), summing to 34 s.", "BoltzTraP2, band interpolation and Boltzmann transport, 2 runs (4 atoms): 9 s (4 bands, 210 irreducible k-points) and 9 s (5 bands, 520 irreducible k-points) on 4 vCPUs (Intel Xeon).", "Together these used 3.5 vCPU-minutes."]}}